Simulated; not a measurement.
{"formula": "Zn4Mn5Te3O18", "space_group": "C2/c", "property": "altermagnetism and spin splitting", "method": {"name": "r²SCAN+U (U = 1.7 eV on Mn)", "program": "dft", "known_error": "Its classing of a given order agreed with a second analysis for all 137 antiferromagnets in our tests, so it is as sure as the calculated order and structure."}, "notes": ["The values leave out spin–orbit coupling.", "The remaining notes are on the crystal's structure and ground state.", "In our tests on oxides of divalent Mn or Ni, the gap in r²SCAN with a U was mostly too narrow, by up to 1.8 eV.", "r²SCAN+U can choose the wrong magnetic order, or give one to a crystal that really has none."], "structure": {"cell": {"a": 15.109, "b": 8.926, "c": 10.547, "beta": 92.43}, "sites": [["Zn", "8f", 0.0271, 0.3513, 0.054], ["Zn", "8f", 0.2037, 0.1445, 0.9257], ["Mn", "4e", 0, 0.8006, 0.25], ["Mn", "8f", 0.1408, 0.1365, 0.253], ["Mn", "8f", 0.1592, 0.2738, 0.5562], ["Te", "4a", 0, 0, 0], ["Te", "8f", 0.1634, 0.4981, 0.3052], ["O", "8f", 0.0715, 0.0294, 0.6519], ["O", "8f", 0.0755, 0.1629, 0.9444], ["O", "8f", 0.0668, 0.159, 0.4242], ["O", "8f", 0.0792, 0.4898, 0.4403], ["O", "8f", 0.1019, 0.3479, 0.2052], ["O", "8f", 0.1016, 0.3455, 0.7172], ["O", "8f", 0.2247, 0.3371, 0.3902], ["O", "8f", 0.2402, 0.3548, 0.8968], ["O", "8f", 0.2517, 0.4869, 0.6745]], "relaxed_in": "r²SCAN+U (U = 1.7 eV on Mn)", "starting_structure": "a calculated one from the Materials Project"}, "values": {"is_altermagnet": false, "largest_spin_moment_within_a_sphere_μB": 4.11, "best_other_order_less_best_altermagnet_meV_per_magnetic_atom": -1.6}, "ground_state": {"method": "r²SCAN+U", "program": "dft", "energy_above_hull_meV_per_atom": 24, "magnetic_order": "antiferromagnetic"}, "notes_on_the_results": {"notes": ["In the calculated order, spins are opposed in all of the Mn3–Mn3 pairs at 3.07 Å and in all of the Mn1–Mn3 pairs at 3.29 Å. An element's sites are numbered as they come in the structure. The real crystal's pattern can be another.", "It isn't an altermagnet, since an inversion takes one spin's atoms to the other's, which makes the two spins' bands the same at every k-point. Of the orders that were searched, the best altermagnet lies 1.6 meV per Mn higher. That compares the best order of each sort on the structure and k-points of the search's rougher runs, and so leaves out what each gains by relaxing."]}}